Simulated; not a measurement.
{"formula": "SrMgF4", "space_group": "P2_1", "property": "spin–orbit splittings at the band edges", "method": {"name": "r²SCAN with spin–orbit coupling", "program": "dft", "known_error": "In our tests on 11 semiconductors with no atom heavier than tellurium, r²SCAN's split-off energies were typically 5% under the measured ones (in Carrier and Wei, arXiv:cond-mat/0403409), while its gaps are usually too narrow, and its spin splittings have had only one test against measurement (Sakano et al., arXiv:1205.3005)."}, "notes": ["The bands, and so the gap, were made self-consistent with spin–orbit coupling, with no atom moved.", "The remaining notes are on the crystal's structure and ground state.", "The gap of a halide in r²SCAN is typically 25 to 35% too narrow, by our tests."], "values": {"r²SCAN_gap_without_the_coupling_eV": 7.72, "r²SCAN_gap_with_the_coupling_eV": 7.72, "valence_top_at": "Γ", "conduction_bottom_at": "Γ", "valence_spin_splitting_meV": 0, "valence_spin_splitting_coefficient_α_eV_Å": "under 0.05", "conduction_spin_splitting_meV": 0, "conduction_spin_splitting_coefficient_α_eV_Å": "under 0.05"}, "structure": {"cell": {"a": 7.473, "b": 16.888, "c": 7.801, "beta": 105}, "sites": [["Sr", "2a", 0.1576, 0, 0.1632], ["Sr", "2a", 0.1521, 0.67, 0.6604], ["Sr", "2a", 0.1681, 0.3349, 0.6652], ["Sr", "2a", 0.1821, 0.6799, 0.1679], ["Sr", "2a", 0.2151, 0.0187, 0.683], ["Sr", "2a", 0.2318, 0.3542, 0.1828], ["Mg", "2a", 0.3263, 0.8596, 0.4563], ["Mg", "2a", 0.3262, 0.8571, 0.9559], ["Mg", "2a", 0.3319, 0.1936, 0.9598], ["Mg", "2a", 0.3387, 0.1927, 0.4557], ["Mg", "2a", 0.3383, 0.5245, 0.4621], ["Mg", "2a", 0.3428, 0.5251, 0.9584], ["F", "2a", 0.0892, 0.9198, 0.8712], ["F", "2a", 0.0958, 0.5839, 0.3864], ["F", "2a", 0.0984, 0.9248, 0.4287], ["F", "2a", 0.1006, 0.2591, 0.9276], ["F", "2a", 0.113, 0.2598, 0.3744], ["F", "2a", 0.1118, 0.5888, 0.9134], ["F", "2a", 0.16, 0.7656, 0.4276], ["F", "2a", 0.171, 0.1002, 0.4007], ["F", "2a", 0.172, 0.4334, 0.9029], ["F", "2a", 0.177, 0.0989, 0.9388], ["F", "2a", 0.2124, 0.4256, 0.446], ["F", "2a", 0.2091, 0.756, 0.9098], ["F", "2a", 0.275, 0.1906, 0.6921], ["F", "2a", 0.2763, 0.859, 0.1942], ["F", "2a", 0.3372, 0.5467, 0.7099], ["F", "2a", 0.3495, 0.507, 0.2118], ["F", "2a", 0.3821, 0.8705, 0.7192], ["F", "2a", 0.3841, 0.2072, 0.2193], ["F", "2a", 0.4206, 0.9723, 0.4557], ["F", "2a", 0.4237, 0.9681, 0.0051], ["F", "2a", 0.4312, 0.3054, 0.9497], ["F", "2a", 0.4344, 0.634, 0.4464], ["F", "2a", 0.4515, 0.2982, 0.5249], ["F", "2a", 0.4521, 0.63, 0.0381]], "relaxed_in": "r²SCAN", "starting_structure": "a measured one from the Crystallography Open Database"}, "ground_state": {"method": "r²SCAN", "program": "dft", "energy_above_hull_meV_per_atom": 16, "magnetic_order": "none"}, "notes_on_the_results": {"notes": ["Without the coupling, neither edge is a threefold level that lies clear of the other bands, so no split-off energy is given.", "Spins at the valence edge: the band's two branches lie within 1 meV of each other. Near Γ they have no splitting that is linear in k, or one with a coefficient under 0.05 eV Å. The fit gives about 0.008, which is too small to be resolved here.", "Spins at the conduction edge: the band's two branches lie within 1 meV of each other. Near Γ they have no splitting that is linear in k, or one with a coefficient under 0.05 eV Å."]}, "run_times": {"this_property": ["r²SCAN+SOC single point with band energies (72 atoms, 12 k-points, with a search for the band edges over many further k-points): 16 min on 16 vCPUs (Intel Xeon)."]}}